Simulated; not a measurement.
{"formula": "Mg3Ag2Zn", "space_group": "Cmmm", "property": "relaxed structure and formation energy", "method": {"name": "r²SCAN", "program": "dft", "known_error": "On alloys and other crystals with few anions or none in our tests, it missed measured formation enthalpies by 0.05 eV per atom and volumes by 1.5% on average. Its competing phases and elements may have used any of our builds. Put on one zero, their energies agreed within 0.13 meV per atom in nine of ten, but about one magnetic run in fifty ended in another state."}, "notes": ["A learned potential took the relaxation's first steps, and DFT finished it. No distortion of lower symmetry was looked for, except any that an order of spins or orbitals brings, so the crystal may be unstable against one.", "The hull is built from a list of measured and predicted phases of these elements, in the same method. Most of those were relaxed by a learned potential and then loosely by DFT, which in a few left the potential's cell as it was.", "In our tests the cohesive energies of 22 transition metals missed by 0.4 eV per atom on average, and a compound carries its elements' errors in proportion.", "The states at the Fermi level are averaged over about 0.1 eV.", "A label such as Mg1 counts that element's sites, in the structure's order.", "The formation energy is relative to hcp Mg, fcc Ag and hcp Zn.", "Our list of phases has no other structure of this formula, so none was compared."], "structure": {"cell": {"a": 4.639, "b": 13.941, "c": 3.3}, "sites": [["Mg", "2a", 0, 0, 0], ["Mg", "4i", 0, 0.3341, 0], ["Ag", "4j", 0, 0.1664, 0.5], ["Zn", "2c", 0.5, 0, 0.5]], "relaxed_in": "r²SCAN", "before_relaxation": {"source": "a calculated one from the Alexandria database", "space_group": "Cmmm", "cell": {"a": 4.735, "b": 14.228, "c": 3.261}, "sites": [["Mg", "2a", 0, 0, 0], ["Mg", "4i", 0, 0.3335, 0], ["Ag", "4j", 0, 0.1661, 0.5], ["Zn", "2c", 0.5, 0, 0.5]]}}, "values": {"formation_energy_eV_per_atom": -0.167, "energy_above_hull_meV_per_atom": 19, "cohesive_energy_eV_per_atom": 2.22, "band_gap_eV": 0.0, "states_at_fermi_level_per_eV_per_atom": 0.26, "unenhanced_sommerfeld_coefficient_mJ_per_K2_per_mol_of_atoms": 0.62, "density_g_per_cm3": 5.51, "volume_Å3_per_atom": 17.78, "magnetic_order": "none", "dimensions_of_bonding": 3, "is_polar": false, "nearest_neighbours_Å": {"Mg–Zn": 2.84, "Mg–Ag": 2.85}, "neighbours": {"Mg1": "4 Zn at 2.85 Å, 4 Ag at 2.85 Å and 6 Mg (4 at 3.28 and 2 at 3.30 Å)", "Mg2": "2 Zn at 2.84 Å, 6 Ag (4 at 2.85 and 2 at 2.86 Å) and 6 Mg (2 at 3.28 and 4 at 3.30 Å)", "Ag": "8 Mg (6 at 2.85 and 2 at 2.86 Å), 2 Zn at 3.28 Å and 4 Ag (2 at 3.29 and 2 at 3.30 Å)", "Zn": "8 Mg (4 at 2.84 and 4 at 2.85 Å), 4 Ag at 3.28 Å and 2 Zn at 3.30 Å"}, "lowest_mixture_of_other_formulas": [{"formula": "MgAg", "space_group": "Pm-3m", "share_of_atoms": 0.5, "formation_energy_eV_per_atom": -0.211, "structure_is_from": "the Materials Project"}, {"formula": "Mg2Ag", "space_group": "Fd-3m", "share_of_atoms": 0.25, "formation_energy_eV_per_atom": -0.16, "structure_is_from": "Alexandria"}, {"formula": "MgZn2", "space_group": "P6_3/mmc", "share_of_atoms": 0.25, "formation_energy_eV_per_atom": -0.165, "structure_is_from": "the Materials Project"}], "energy_above_that_mixture_meV_per_atom": 19}, "notes_on_the_results": {"notes": ["The relaxed crystal is itself among the listed phases, one from Alexandria.", "No lower state came from starting with parallel spins."]}, "run_times": {"relaxation_and_ground_state": ["The learned potential PET-MAD, first guess at the structure, which DFT may not use (6 atoms): 22 s on 4 vCPUs (AMD EPYC).", "r²SCAN single point, 5 runs (6 atoms): from 7 s (288 k-points, light settings) to 11 s (864 k-points) on 4 vCPUs (AMD EPYC), summing to 44 s.", "r²SCAN relaxation (6 atoms, 336 k-points, 5 steps): 13 s on 4 vCPUs (AMD EPYC).", "r²SCAN relaxation (6 atoms, 864 k-points, 4 steps): 10 s on 16 vCPUs (AMD EPYC).", "r²SCAN single point with band energies (6 atoms, 384 k-points, bands at 318 k-points): 4 s on 16 vCPUs (AMD EPYC).", "Together these used 9.0 vCPU-minutes."]}}